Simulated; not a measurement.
{"formula": "Rb4B9S9", "space_group": "P-1", "property": "relaxed structure and formation energy", "method": {"name": "r²SCAN", "program": "dft", "known_error": "On compounds other than oxides and halides in our tests, it missed measured formation enthalpies by 0.06 eV per atom and volumes by 1.6% on average. Its competing phases and elements may have used any of our builds. Put on one zero, their energies agreed within 0.13 meV per atom in nine of ten, but about one magnetic run in fifty ended in another state."}, "notes": ["The hull is built from a list of measured and predicted phases of these elements, in the same method. Most of those were relaxed by a learned potential and then loosely by DFT, which in a few left the potential's cell as it was.", "A label such as Rb1 counts that element's sites, in the structure's order.", "The formation energy is relative to bcc Rb, α-rhombohedral B and orthorhombic S₈.", "Our list of phases has no other structure of this formula, so none was compared.", "The gap in r²SCAN is typically 20 to 30% too narrow, by our tests."], "values": {"formation_energy_eV_per_atom": -0.88, "energy_above_hull_meV_per_atom": 0, "cohesive_energy_eV_per_atom": 4.76, "band_gap_eV": 3.43, "gap_is_direct": false, "least_direct_gap_eV": 3.45, "density_g_per_cm3": 2.43, "volume_Å3_per_atom": 22.62, "magnetic_order": "none", "dimensions_of_bonding": 3, "is_polar": false, "nearest_neighbours_Å": {"B–B": 1.76, "B–S": 1.76, "Rb–S": 3.32}, "neighbours": {"Rb1": "8 S at 3.34 to 3.90 Å and 4 B at 3.40 to 3.79 Å [2 more B at 4.54 to 4.55 Å]", "Rb2": "8 S at 3.41 to 3.81 Å and 3 B (1 at 3.54, 1 at 3.67 and 1 at 3.75 Å) [1 more B at 3.92 Å]", "Rb3": "8 S at 3.32 to 3.73 Å and 2 B at 3.61 and 3.65 Å [1 more B at 3.82 Å]", "Rb4": "8 S at 3.49 to 3.90 Å and 1 B at 3.72 Å [2 more B at 4.04 to 4.07 Å]", "B1, B2 and B6": "3 S at 1.76 to 1.86 Å", "B3, B4, B5, B7, B8 and B9": "5 B at 1.76 to 1.80 Å and 1 S at 1.85 to 1.87 Å", "S1": "1 B at 1.77 Å and 6 Rb at 3.41 to 3.90 Å", "S2 and S7": "1 B at 1.76 to 1.77 Å and 5 Rb at 3.32 to 3.81 Å", "S3 and S9": "2 B at 1.84 to 1.86 Å (99° apart) and 2 Rb at 3.38 to 3.55 Å", "S4, S5, S6 and S8": "2 B at 1.85 to 1.87 Å (99 to 100° apart) and 3 Rb at 3.43 to 3.90 Å"}, "lowest_mixture_of_other_formulas": [{"formula": "RbBS2", "space_group": "R-3c", "share_of_atoms": 0.705, "formation_energy_eV_per_atom": -1.023, "structure_is_from": "the Materials Project"}, {"formula": "B6S", "space_group": "Pmna", "share_of_atoms": 0.259, "formation_energy_eV_per_atom": -0.312, "structure_is_from": "our own calculations"}, {"formula": "Rb2B4S7", "space_group": "P-1", "share_of_atoms": 0.037, "formation_energy_eV_per_atom": -0.851, "structure_is_by_analogy": true}], "energy_above_that_mixture_meV_per_atom": -47}, "measured": ["Measured at an unlisted temperature: a = 10.036 Å, b = 10.085 Å, c = 10.598 Å, α = 91.56°, β = 104.74° and γ = 109.08° (Kuchinke et al., Solid State Sciences, 2003; COD 1511430). The relaxed volume is 2.3% larger. In the measured cell, the relaxed fractional coordinates put every atom within 0.07 Å of its measured place.", "Measured: volume 22.12 Å³/atom (diffraction)."], "structure": {"cell": {"a": 10.089, "b": 10.194, "c": 10.687, "alpha": 91.57, "beta": 104.69, "gamma": 109.38}, "sites": [["Rb", "2i", 0.1144, 0.376, 0.1305], ["Rb", "2i", 0.1446, 0.007, 0.3728], ["Rb", "2i", 0.253, 0.6226, 0.4716], ["Rb", "2i", 0.3188, 0.3808, 0.7529], ["B", "2i", 0.135, 0.8179, 0.6862], ["B", "2i", 0.1675, 0.763, 0.1444], ["B", "2i", 0.3315, 0.9667, 0.0179], ["B", "2i", 0.368, 0.8558, 0.9122], ["B", "2i", 0.373, 0.0245, 0.8721], ["B", "2i", 0.4253, 0.2609, 0.2532], ["B", "2i", 0.438, 0.8636, 0.0839], ["B", "2i", 0.4503, 0.1416, 0.0211], ["B", "2i", 0.4902, 0.041, 0.1489], ["S", "2i", 0.0171, 0.2604, 0.4508], ["S", "2i", 0.0231, 0.6593, 0.2033], ["S", "2i", 0.1514, 0.9105, 0.0534], ["S", "2i", 0.2152, 0.7121, 0.7982], ["S", "2i", 0.2209, 0.0121, 0.7246], ["S", "2i", 0.3394, 0.7246, 0.1707], ["S", "2i", 0.4038, 0.3754, 0.3661], ["S", "2i", 0.4057, 0.2915, 0.0794], ["S", "2i", 0.4738, 0.1076, 0.3053]], "relaxed_in": "r²SCAN", "before_relaxation": {"source": "a measured one from the Crystallography Open Database", "space_group": "P-1", "cell": {"a": 10.036, "b": 10.085, "c": 10.598, "alpha": 91.56, "beta": 104.74, "gamma": 109.08}, "sites": [["Rb", "2i", 0.1147, 0.3733, 0.13], ["Rb", "2i", 0.1476, 0.0068, 0.3758], ["Rb", "2i", 0.2522, 0.6204, 0.4707], ["Rb", "2i", 0.3183, 0.3788, 0.7506], ["B", "2i", 0.134, 0.8179, 0.6855], ["B", "2i", 0.1676, 0.7623, 0.145], ["B", "2i", 0.3316, 0.9671, 0.0194], ["B", "2i", 0.3665, 0.8549, 0.911], ["B", "2i", 0.371, 0.0243, 0.872], ["B", "2i", 0.4248, 0.2606, 0.257], ["B", "2i", 0.4385, 0.862, 0.0842], ["B", "2i", 0.4501, 0.1436, 0.0226], ["B", "2i", 0.4905, 0.0415, 0.1505], ["S", "2i", 0.0181, 0.2605, 0.4517], ["S", "2i", 0.0229, 0.6578, 0.2033], ["S", "2i", 0.1511, 0.9118, 0.0545], ["S", "2i", 0.2143, 0.7103, 0.7976], ["S", "2i", 0.2184, 0.0128, 0.7242], ["S", "2i", 0.3397, 0.7222, 0.1714], ["S", "2i", 0.4004, 0.3722, 0.3706], ["S", "2i", 0.4059, 0.2939, 0.0827], ["S", "2i", 0.4758, 0.1061, 0.3088]]}}, "notes_on_the_results": {"notes": ["DFT reaches this structure both by itself and after a learned potential has taken the relaxation's first steps. No distortion of lower symmetry was looked for, except any that an order of spins or orbitals brings, so the crystal may be unstable against one.", "Its formula gives only the ratio of its atoms. Judged by their distances, some form B18S18 groups.", "Through its 1 to 3 S, each B shares corners with 1 to 2 B (B–S–B 99 to 100°). That count leaves out Rb.", "The relaxed crystal is itself among the listed phases, one from the Materials Project, and the Materials Project or the COD lists a sample in its space group.", "No moments survive from a start with parallel spins.", "The band gap is indirect, from a point near k = (0.51, 0.07, −0.41) to the zone-boundary point k = (−0.5, 0.5, 0.5). At their nearest, the two edges' k-points lie 0.28 Å⁻¹ apart. The least direct gap lies at a point near k = (−0.48, 0.38, 0.47). Here k is in the reciprocal axes of the conventional cell."]}, "run_times": {"relaxation_and_ground_state": ["The learned potential PET-MAD, first guess at the structure, which DFT may not use (44 atoms): 24 s on 4 vCPUs (AMD EPYC).", "r²SCAN single point, 3 runs (44 atoms): from 17 s (12 k-points, spin-polarised) to 24 s (48 k-points) on 16 vCPUs (AMD EPYC), summing to 65 s.", "r²SCAN relaxation, 2 runs (44 atoms): 16 s (8 k-points, 5 steps) and 21 s (12 k-points, 6 steps) on 16 vCPUs (AMD EPYC).", "r²SCAN single point with band energies, 3 runs (44 atoms, 18 k-points): from 29 s (bands at 30 k-points) to 63 s (bands at 78 k-points) on 16 vCPUs (AMD EPYC), summing to 2.0 min.", "Together these used 61 vCPU-minutes."]}}